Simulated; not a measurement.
{"formula": "KInBr4", "space_group": "Pnna", "property": "point defect", "of": {"defect": "Ni on In's site"}, "method": {"name": "r²SCAN+rVV10 supercell at one k-point, searched from several starting structures in PBEsol, corrected for its size, and set against HSE06's band edges", "program": "VASP 6.6.1, with our DFT code for the band edges and the permittivity, and pydefect 0.10.1 for the correction", "known_error": "Twenty-nine levels of Ti to Cu, nearly all in tetrahedral semiconductors, were 0.2 eV from measured ones on average, but both in gaps of over 3.5 eV were 0.8 too high; formation energies were 0.5 eV off for Schottky and Frenkel pairs, nearly all in halides, and a like calculation of neutral oxygen vacancies was 0.8 eV off."}, "notes": ["Charges from +1 to −3 were calculated, in a supercell of 48 atoms whose images lie 12.9 Å apart. There, at one mean-value k-point, away from Γ, VASP relaxed 29 defect structures with PBEsol, and then, with r²SCAN+rVV10, the best at each charge that the defect held. A relaxation stops, often at its first step in the second functional, once it is predicted to gain under 4 meV more in the first or 8 meV in the second, and that gain is counted. One that runs out of steps may have up to 50 meV left. The size correction (after Kumagai and Oba) uses a static permittivity of 5.0 to 5.7 by axis.", "Where Ni has a partly filled d or f shell, its levels are less sure, since r²SCAN misplaces such a shell.", "The remaining notes are on the crystal's structure and ground state.", "The gap of a halide in r²SCAN+rVV10 is typically 25 to 35% too narrow, by our tests."], "caution": "Some of these results are doubtful; see the notes after them.", "structure": {"cell": {"a": 7.864, "b": 10.199, "c": 10.325}, "sites": [["K", "4d", 0.177, 0.25, 0.25], ["In", "4c", 0.25, 0, 0.6793], ["Br", "8e", 0.0049, 0.546, 0.3208], ["Br", "8e", 0.1521, 0.6923, 0.9549]], "relaxed_in": "r²SCAN+rVV10", "starting_structure": "a measured one from the Crystallography Open Database"}, "values": {"host_band_gap_eV": 4.1, "stable_charges": [0, -1], "further_charges_may_be_stable": true, "transition_levels": [{"charges": "0/-1", "above_valence_band_eV": 2.17, "below_conduction_band_eV": 1.93}], "formation_energy_with_fermi_level_at_valence_band_top_eV": {"0": 1.85, "-1": 4.01, "-2": 8.59}, "formation_energy_with_fermi_level_in_mid_gap_eV": 1.85, "growth_for_these_energies": {"favours_the_defect": "most", "chemical_potentials_from_elements_at_0_K_eV": {"Ni": 0.0, "In": -0.81}, "in_equilibrium_with": ["Br₂ gas at 1000 K and 1 bar", "elemental Ni", "solid K₃InBr₆ from Alexandria"]}, "unpaired_electrons": {"0": 3, "-1": 2}, "capture_of_a_carrier": {"charge_before": -1, "captures": "hole", "zero_phonon_line_eV": 2.17, "relaxation_energy_eV": 0.8, "mean_phonon_energy_meV": 15, "huang_rhys_factor": null, "classical_barrier_to_nonradiative_capture_eV": null, "emission_peak_if_radiative_eV": 1.37, "emission_width_at_300_K_eV": 0.49}}, "ground_state": {"method": "r²SCAN+rVV10", "program": "our DFT code", "energy_above_hull_meV_per_atom": 0, "magnetic_order": "none"}, "notes_on_the_results": {"notes": ["Aligned by the mean electrostatic potential, HSE06's valence-band top lies 0.46 eV below r²SCAN+rVV10's, and its conduction-band bottom 0.25 eV above r²SCAN+rVV10's, whose gap is 3.38 eV with the supercell's settings. Unless it is said below, a deep level stays put while those edges move, so its depth changes by that edge's shift.", "At a charge of −1, with two unpaired electrons and 85% of the atoms' spin on one Ni, it has 4 Br at 2.41 Å, where In had 4 Br at 2.52 Å. At a charge of 0, with three unpaired electrons and 64% of the atoms' spin on one Ni, it has 4 Br at 2.29 Å, where In had 4 Br at 2.52 Å. At a charge of +1, with four unpaired electrons and 50% of the atoms' spin on one Ni, it has 4 Br at 2.28 Å, where In had 4 Br at 2.52 Å.", "At a charge of −1 the defect can capture a hole from the valence-band top, which frees 2.17 eV. The atoms then move, by 8.1 amu^½ Å in mass-weighted distance, and give 0.80 eV to phonons, so the emission peaks at 1.37 eV. Of that relaxation, 0.25 eV is the correction for the cell's size, mostly for the ions' polarisation beyond it. The motion and its forces are only those within the cell. By the forces that set off that motion, the phonons' mean energy is 15 meV. That makes the band 0.26 eV wide at half its height in the cold, and 0.49 eV at 300 K. The classical barrier to capture and the Huang–Rhys factor are too sensitive to the small forces that were left on the initial structure to be given. Any error in HSE06's gap passes into these energies. Stiff modes rule the phonons' mean energy, so a Huang–Rhys factor made from it would be a lower bound. This isn't the light of a transition within Ni's own d or f shells, which wasn't calculated. The hole is taken from its band's edge, though by this method it first traps itself in this crystal, by 0.77 eV, which would lower the zero-phonon line by as much. In our tests in GaN, this method's emission peaks were 0.15 to 0.9 eV too low.", "Where this defect's charge is −3, an atom has left its site, or a carrier lies some way off, so the defect has no clear centre. The size correction's point charge is then put at whichever of several places, among the defect's parts, makes the correction largest. One point charge describes so extended a defect only roughly, so that energy and its levels are less sure.", "At a charge of +1, but for the move of the valence-band top to HSE06's, holes are bound hardly more deeply than in the perfect crystal, if at all, and may lie on the host. So that charge isn't counted. Whether a charge more positive than 0 is stable isn't known, since that turns on an energy that this method can't give.", "These numbers aren't settled, and are only for information. With the Fermi level at the valence-band top, the formation energy came out at 1.58 eV at a charge of +1. Counted from the valence-band top, the runs put the level (+1/0) at 0.27 eV.", "Br₂ is taken as no richer than at 1000 K and 1 bar, and all else is at 0 K. With the Fermi level near enough to the conduction-band bottom its energy may be below zero, and if so it would form until it had pushed the Fermi level back.", "Only the nearest neighbours are listed, so longer bonds may be left out. HSE06 often makes so wide a gap too narrow, by a few tenths of an eV or, in the widest, by over 2 eV, so levels may lie further from one edge or both than is given, and one just inside the true gap may be missed. The edges' error also passes into the formation energies of charged states, and of those with a shallow or localised carrier.", "Any figure here that rests on the energy at a charge of −3 may be only rough. The size correction takes the defect for one point charge, which fits at least one of its states there poorly.", "At a charge of −3 another of the defect's structures may be lower than the one that was picked from the search in PBEsol, so that state's energy may be some tenths of an eV too high.", "At one or more charges, the potentials at the distant atoms, on which the correction for the supercell's size is aligned, disagree among themselves. So that correction is unusually uncertain there, and the values that it's likeliest to spoil aren't given."]}, "run_times": {"this_property": ["Our DFT code, r²SCAN single point (24 atoms, 3×3×3 k-mesh): 20 s on 4 vCPUs (AMD EPYC).", "Our DFT code, r²SCAN single point (24 atoms, 54 k-points): 12 s on 16 vCPUs (AMD EPYC).", "Our DFT code, r²SCAN single point with band energies (24 atoms, 3×3×3 k-mesh, bands at 47 k-points): 15 s on 16 vCPUs (AMD EPYC).", "Our DFT code, r²SCAN single point with band energies (24 atoms, 3×3×3 k-mesh, bands at 4 k-points): 34 s on 4 vCPUs (AMD EPYC).", "Our DFT code, HSE06 single point (24 atoms, 8 k-points): 1.8 min on 32 vCPUs (Intel Xeon).", "Our DFT code, r²SCAN single point with band energies (24 atoms, 36 k-points, bands at 4 k-points): 8 s on 16 vCPUs (AMD EPYC).", "Our DFT code, r²SCAN DFPT Γ-point phonons, permittivity and Born charges with their ground state (24 atoms, 3×3×3 k-mesh, further k-points of its own for the field's response): 1.8 min on 16 vCPUs (Intel Xeon).", "pydefect, finite-size charge corrections, 30 runs: 1 to 4 s each on 4 vCPUs, summing to 62 s.", "Its runs, timed or not, include those on the perfect crystal, and any on an element, but not those behind its hull of competing phases."]}}